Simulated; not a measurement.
{"material": "amorphous Fe₅₉B₃₂Hf₉", "nominal_atomic_percent": {"B": 32.0, "Fe": 59.0, "Hf": 9.0}, "how_its_cells_were_made": "The learned potential PET-OMat-S 1.0 cooled 4 melts of about 100 atoms (starting temperature 3300 to 4200 K) at 92 to 120 K/ps, with its pressure corrected to DFT's, to 45% of their starting temperature, and then to 300 K in a few ps. VASP, in r²SCAN at one k-point, with collinear spin from a ferromagnetic start, then relaxed each glass's atoms and volume at 0 K. So fast a quench leaves more disorder than a real glass has, and the composition may really crystallise or unmix.", "cell": "Number 1 of 4. One cell's values scatter about the glass's.", "atoms_in_the_cell": {"B": 32, "Fe": 59, "Hf": 9}, "structure": {"method": "A learned potential's quench, relaxed in r²SCAN by VASP.", "cubic_cell_side_angstrom": 10.186, "positions_angstrom": {"B": [[9.58, 1.08, 2.11], [1.22, 4.4, 7.04], [5.48, 9.64, 9.51], [8.52, 4.42, 0.74], [1.79, 0.68, 5.47], [4.05, 6.07, 8.1], [4.01, 2.65, 8.41], [3.38, 3.71, 1.25], [5.09, 3.38, 4.89], [9.07, 0.32, 4.83], [8.63, 1.37, 3.53], [7.79, 3.68, 7.09], [4.45, 8.94, 0.74], [8.78, 4.27, 4.27], [1.29, 8.18, 7.07], [9.89, 5.27, 1.52], [3.6, 2.27, 10.12], [5.65, 5.63, 8.87], [6.85, 2.04, 10.06], [8.44, 8.49, 9.98], [1.85, 0.95, 7.21], [6.49, 8.71, 4.44], [4.1, 7.91, 7.24], [8.06, 0.53, 6.32], [4.02, 2.24, 1.75], [2.31, 4.13, 10.18], [1.42, 4.63, 5.28], [6.68, 7.31, 5.39], [0.25, 3.47, 4.46], [9.82, 8.23, 6.83], [1.3, 9.92, 0.12], [7.15, 5.33, 7.7]], "Fe": [[3.24, 0.28, 1.64], [7.98, 5.16, 2.64], [6.5, 2.18, 6.11], [3.25, 4.22, 6.33], [7.95, 1.71, 8.04], [8.55, 6.62, 4.45], [7.4, 3.85, 9.18], [0.04, 0.18, 6.54], [0.19, 4.01, 10.04], [9.54, 9.98, 0.56], [6.84, 3.34, 1.46], [2.53, 7.52, 8.53], [2.8, 9.3, 6.41], [7.38, 0.07, 9.72], [1.11, 6.22, 0.03], [1.08, 9.72, 2.29], [8.2, 6.89, 6.87], [5.62, 6.53, 6.93], [7.38, 1.08, 1.92], [0.44, 6.33, 7.52], [2.7, 6.61, 6.24], [8.93, 5.74, 9.13], [8.87, 2.19, 0.25], [3.05, 10.18, 3.99], [6.53, 8.42, 0.86], [5.11, 1.67, 3.45], [4.79, 5.42, 4.9], [4.95, 4.23, 2.65], [0.82, 7.22, 2.19], [5.3, 0.92, 0.76], [6.63, 5.68, 0.57], [7.07, 4.89, 5.44], [2.02, 2.77, 8.42], [5.09, 3.68, 9.99], [7.12, 3.01, 3.79], [6.95, 0.5, 4.49], [2.35, 5.14, 8.49], [8.57, 9.36, 8.0], [5.46, 9.51, 2.78], [3.29, 8.11, 2.75], [2.69, 5.97, 3.86], [5.61, 1.5, 8.55], [8.67, 6.95, 1.12], [7.15, 7.38, 8.91], [0.2, 8.27, 9.14], [0.52, 1.24, 3.96], [9.76, 3.23, 7.9], [4.88, 7.77, 9.14], [8.83, 2.41, 5.48], [4.39, 8.03, 5.02], [0.31, 5.4, 3.65], [1.15, 2.58, 6.1], [8.34, 8.81, 5.54], [2.36, 8.32, 0.53], [5.46, 3.97, 7.36], [1.67, 4.72, 1.87], [9.55, 4.78, 6.09], [0.37, 1.0, 8.82], [9.55, 3.2, 2.51]], "Hf": [[3.95, 1.59, 6.21], [1.42, 2.0, 0.99], [8.52, 9.04, 2.85], [3.8, 6.09, 0.65], [0.9, 8.39, 4.68], [6.04, 9.38, 7.04], [3.24, 0.08, 8.95], [2.67, 3.05, 3.75], [5.97, 6.81, 2.99]]}}, "density": {"method": "The volume that VASP's r²SCAN gave after the learned potential's quench.", "known_error": "Against 31 measured amorphous metals it was 3% high on average, and its root-mean-square error in a change was 9%.", "g_per_cm3": 8.24}}